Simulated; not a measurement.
{"formula": "Sn2WO5", "space_group": "P2_1/c", "property": "vacancy", "of": {"defect": "Sn vacancy", "charge": 0}, "method": {"name": "r²SCAN+rVV10 supercell, relaxed in a fixed cell", "program": "dft", "known_error": "In 25 pure metals the vacancy's energy was 0.3 eV from the measured one on average and up to 1.1 eV off, and five vacancies other than O's in compounds with a gap were 0.2 to 1.1 eV too low; no alloy or metallic compound was checked, and of magnetic compounds only two oxides, whose O vacancies were 0.3 and 0.9 eV too high."}, "notes": ["Only the neutral defect was calculated, though in a crystal with a gap a charged one may cost less.", "An element's sites are numbered in the order in which the structure lists them.", "The values leave out spin–orbit coupling.", "The remaining notes are on the crystal's structure and ground state.", "The gap in r²SCAN+rVV10 is typically 20 to 30% too narrow, by our tests."], "values": {"formation_energy_with_its_atom_put_in_its_element_eV": null, "element_as": null, "change_of_net_moment_muB": null}, "structure": {"cell": {"a": 7.943, "b": 13.651, "c": 10.61, "beta": 114.41}, "sites": [["Sn", "4e", 0.059, 0.1501, 0.1083], ["Sn", "4e", 0.1931, 0.0982, 0.7984], ["Sn", "4e", 0.2601, 0.6476, 0.041], ["Sn", "4e", 0.4036, 0.6019, 0.7297], ["W", "4e", 0.2243, 0.168, 0.4626], ["W", "4e", 0.4317, 0.6736, 0.3954], ["O", "4e", 0.0161, 0.2157, 0.4862], ["O", "4e", 0.1479, 0.0587, 0.3755], ["O", "4e", 0.1756, 0.2372, 0.2921], ["O", "4e", 0.2212, 0.7193, 0.4167], ["O", "4e", 0.3082, 0.1134, 0.6507], ["O", "4e", 0.3119, 0.1809, 0.0617], ["O", "4e", 0.3516, 0.5633, 0.3046], ["O", "4e", 0.3741, 0.7419, 0.2206], ["O", "4e", 0.4825, 0.119, 0.9201], ["O", "4e", 0.4856, 0.1773, 0.5161]], "relaxed_in": "r²SCAN+rVV10", "starting_structure": "a calculated one from the Materials Project"}, "ground_state": {"method": "r²SCAN+rVV10", "program": "dft", "energy_above_hull_meV_per_atom": 29, "magnetic_order": "none"}, "notes_on_the_results": {"notes": ["Its energy isn't settled. Of the 93 atoms over 5.0 Å away, it moves 1 by more than the 0.5 Å that is allowed. The largest such move is O's 0.61 Å, so the supercell may be too small for it, or the crystal unstable. In a supercell of 128 atoms that repeats every 10.6 Å, the calculation gave 2.95 eV for the vacancy on Sn4, against grey Sn (space group Fd-3m). A lone vacancy's energy in this crystal may be very different, so nothing here counts as a value. A learned potential (PET-OMat) gave DFT its first guess. 12 further starting structures for DFT, on three of the sites, had a new bond between two of the vacancy's anions. Those gave no clearly lower form."]}, "run_times": {"this_property": ["The learned potential PET-OMat, relaxations of a supercell with a vacancy (127 atoms, 4 defect positions): 11 min on 16 vCPUs (AMD EPYC).", "r²SCAN+rVV10 relaxation in a fixed cell, 21 runs (4 k-points): from 96 s (128 atoms, 8 steps) to 5.7 min (127 atoms, 18 steps) on 16 vCPUs (AMD EPYC), summing to 71 min.", "r²SCAN+rVV10 single point, 50 runs: from 34 s (64 atoms, 24 k-points) to 2.8 min (127 atoms, 12 k-points) on 16 vCPUs (AMD EPYC), summing to 74 min.", "Together these used 42 vCPU-hours.", "Its runs, timed or not, include those on the perfect crystal, but not any shared ones behind its element's energy."]}}